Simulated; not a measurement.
{"formula": "C16H8Fe3N2O9S2", "space_group": "P-1", "property": "electric field gradients and quadrupole couplings", "method": {"name": "r²SCAN+rVV10", "program": "dft", "known_error": "In our tests on 74 crystals, 83 quadrupole couplings of various elements lay typically 10% from the measured ones, and within 25% four times in five, though small ones can be far off."}, "notes": ["The gradients are for atoms at rest. Vzz is the tensor's principal value of largest size. A coupling is the size of eQVzz/h, for the isotope's tabulated quadrupole moment Q (Stone, IAEA, INDC(NDS)-0833, 2021). A site's number counts its element's sites in the structure's order.", "Our tests had no ²H, and no ¹⁴N in a molecule. Where water or a CH₃, NH₃ or NH₄ group turns, a measured coupling is an average, and can be far smaller."], "caution": "Some of these results are doubtful; see the notes after them.", "values": {"sites": {"N1": {"Vzz_1e21_V_per_m2": -5.82, "asymmetry": 0.33, "Vzz_axis": "at 90° to the line to its nearest atom, an H", "isotope": "14N", "quadrupole_coupling_size_MHz": 2.87, "highest_NQR_line_MHz": 2.39}, "N2": {"Vzz_1e21_V_per_m2": -5.8, "asymmetry": 0.3, "Vzz_axis": "at 89° to the line to its nearest atom, an H", "isotope": "14N", "quadrupole_coupling_size_MHz": 2.87, "highest_NQR_line_MHz": 2.37}, "H1": {"Vzz_1e21_V_per_m2": 2.94, "asymmetry": 0.07, "isotope": "2H", "quadrupole_coupling_size_MHz": 0.203, "highest_NQR_line_MHz": 0.156}, "H2": {"Vzz_1e21_V_per_m2": 3.28, "asymmetry": 0.16, "isotope": "2H", "quadrupole_coupling_size_MHz": 0.227, "highest_NQR_line_MHz": 0.179}, "H3": {"Vzz_1e21_V_per_m2": 2.92, "asymmetry": 0.07, "isotope": "2H", "quadrupole_coupling_size_MHz": 0.202, "highest_NQR_line_MHz": 0.155}, "H4": {"Vzz_1e21_V_per_m2": 3.52, "asymmetry": 0.15, "isotope": "2H", "quadrupole_coupling_size_MHz": 0.244, "highest_NQR_line_MHz": 0.192}, "H5": {"Vzz_1e21_V_per_m2": 2.94, "asymmetry": 0.1, "isotope": "2H", "quadrupole_coupling_size_MHz": 0.203, "highest_NQR_line_MHz": 0.157}, "H6": {"Vzz_1e21_V_per_m2": 2.69, "asymmetry": 0.08, "isotope": "2H", "quadrupole_coupling_size_MHz": 0.186, "highest_NQR_line_MHz": 0.143}, "H7": {"Vzz_1e21_V_per_m2": 2.79, "asymmetry": 0.08, "isotope": "2H", "quadrupole_coupling_size_MHz": 0.193, "highest_NQR_line_MHz": 0.149}, "H8": {"Vzz_1e21_V_per_m2": 2.68, "asymmetry": 0.08, "isotope": "2H", "quadrupole_coupling_size_MHz": 0.185, "highest_NQR_line_MHz": 0.143}, "Fe1": {"Vzz_1e21_V_per_m2": 4.88, "asymmetry": 0.04}, "Fe2": {"Vzz_1e21_V_per_m2": -3.04, "asymmetry": 0.75}, "Fe3": {"Vzz_1e21_V_per_m2": -2.31, "asymmetry": 0.49}, "C1": {"Vzz_1e21_V_per_m2": -6.25, "asymmetry": 0.06}, "C2": {"Vzz_1e21_V_per_m2": -6.72, "asymmetry": 0.11}, "C3": {"Vzz_1e21_V_per_m2": 2.15, "asymmetry": 0.31}, "C4": {"Vzz_1e21_V_per_m2": -3.73, "asymmetry": 0.58}, "C5": {"Vzz_1e21_V_per_m2": -2.33, "asymmetry": 0.63}, "C6": {"Vzz_1e21_V_per_m2": -6.64, "asymmetry": 0.12}, "C7": {"Vzz_1e21_V_per_m2": 1.84, "asymmetry": 0.27}, "C8": {"Vzz_1e21_V_per_m2": -2.58, "asymmetry": 0.15}, "C9": {"Vzz_1e21_V_per_m2": -3.17, "asymmetry": 0.2}, "C10": {"Vzz_1e21_V_per_m2": 1.19, "asymmetry": 0.49}, "C11": {"Vzz_1e21_V_per_m2": -6.57, "asymmetry": 0.11}, "C12": {"Vzz_1e21_V_per_m2": -6.64, "asymmetry": 0.08}, "C13": {"Vzz_1e21_V_per_m2": -6.71, "asymmetry": 0.1}, "C14": {"Vzz_1e21_V_per_m2": 4.51, "asymmetry": 0.15}, "C15": {"Vzz_1e21_V_per_m2": -6.78, "asymmetry": 0.1}, "C16": {"Vzz_1e21_V_per_m2": -6.64, "asymmetry": 0.01}, "O1": {"Vzz_1e21_V_per_m2": 1.36, "asymmetry": 0.56, "isotope": "17O", "quadrupole_coupling_size_MHz": 0.843, "highest_NQR_line_MHz": 0.24}, "O2": {"Vzz_1e21_V_per_m2": -1.27, "asymmetry": 0.72, "isotope": "17O", "quadrupole_coupling_size_MHz": 0.784, "highest_NQR_line_MHz": 0.217}, "O3": {"Vzz_1e21_V_per_m2": -1.29, "asymmetry": 0.67, "isotope": "17O", "quadrupole_coupling_size_MHz": 0.801, "highest_NQR_line_MHz": 0.224}, "O4": {"Vzz_1e21_V_per_m2": 0.85, "asymmetry": 0.36, "isotope": "17O", "quadrupole_coupling_size_MHz": 0.528, "highest_NQR_line_MHz": 0.155}, "O5": {"Vzz_1e21_V_per_m2": 17.3, "asymmetry": 0.7, "isotope": "17O", "quadrupole_coupling_size_MHz": 10.7, "highest_NQR_line_MHz": 2.98}, "O6": {"Vzz_1e21_V_per_m2": 1.22, "asymmetry": 0.35, "isotope": "17O", "quadrupole_coupling_size_MHz": 0.754, "highest_NQR_line_MHz": 0.221}, "O7": {"Vzz_1e21_V_per_m2": -1.57, "asymmetry": 0.66, "isotope": "17O", "quadrupole_coupling_size_MHz": 0.971, "highest_NQR_line_MHz": 0.272}, "O8": {"Vzz_1e21_V_per_m2": -1.17, "asymmetry": 0.81, "isotope": "17O", "quadrupole_coupling_size_MHz": 0.723, "highest_NQR_line_MHz": 0.197}, "O9": {"Vzz_1e21_V_per_m2": -1.45, "asymmetry": 0.16, "isotope": "17O", "quadrupole_coupling_size_MHz": 0.898, "highest_NQR_line_MHz": 0.268}, "S1": {"Vzz_1e21_V_per_m2": -7.96, "asymmetry": 0.7, "isotope": "33S", "quadrupole_coupling_size_MHz": 13.4, "highest_NQR_line_MHz": 7.21}, "S2": {"Vzz_1e21_V_per_m2": -9.32, "asymmetry": 0.53, "isotope": "33S", "quadrupole_coupling_size_MHz": 15.6, "highest_NQR_line_MHz": 8.18}}}, "structure": {"cell": {"a": 8.814, "b": 11.059, "c": 12.414, "alpha": 111.25, "beta": 109.23, "gamma": 97.48}, "sites": [["N", "2i", 0.0282, 0.2793, 0.007], ["N", "2i", 0.1583, 0.2444, 0.1679], ["H", "2i", 0.0102, 0.1012, 0.7595], ["H", "2i", 0.0405, 0.6803, 0.0469], ["H", "2i", 0.1431, 0.9137, 0.742], ["H", "2i", 0.203, 0.2532, 0.2571], ["H", "2i", 0.3089, 0.0283, 0.1419], ["H", "2i", 0.3227, 0.8089, 0.0679], ["H", "2i", 0.4586, 0.7612, 0.9907], ["H", "2i", 0.4985, 0.9337, 0.095], ["Fe", "2i", 0.0546, 0.4888, 0.2469], ["Fe", "2i", 0.2424, 0.7354, 0.4038], ["Fe", "2i", 0.4658, 0.6464, 0.3377], ["C", "2i", 0.0379, 0.7289, 0.3944], ["C", "2i", 0.042, 0.5886, 0.6809], ["C", "2i", 0.0731, 0.085, 0.842], ["C", "2i", 0.0735, 0.3271, 0.1333], ["C", "2i", 0.0853, 0.168, 0.9613], ["C", "2i", 0.1351, 0.5078, 0.8582], ["C", "2i", 0.1471, 0.9807, 0.8324], ["C", "2i", 0.1689, 0.1455, 0.066], ["C", "2i", 0.2323, 0.9595, 0.9389], ["C", "2i", 0.2441, 0.0419, 0.0586], ["C", "2i", 0.2974, 0.8869, 0.3919], ["C", "2i", 0.344, 0.8069, 0.5702], ["C", "2i", 0.3625, 0.2901, 0.5155], ["C", "2i", 0.4013, 0.8399, 0.0247], ["C", "2i", 0.4391, 0.234, 0.7022], ["C", "2i", 0.5174, 0.5018, 0.2571], ["O", "2i", 0.0873, 0.2564, 0.6009], ["O", "2i", 0.0969, 0.6366, 0.6292], ["O", "2i", 0.2556, 0.4977, 0.923], ["O", "2i", 0.2504, 0.2457, 0.419], ["O", "2i", 0.3028, 0.8561, 0.9167], ["O", "2i", 0.3361, 0.9841, 0.3816], ["O", "2i", 0.3774, 0.1537, 0.7244], ["O", "2i", 0.4127, 0.8516, 0.678], ["O", "2i", 0.4485, 0.5941, 0.7907], ["S", "2i", 0.21, 0.6228, 0.2009], ["S", "2i", 0.3048, 0.5454, 0.406]], "relaxed_in": "r²SCAN+rVV10", "starting_structure": "a measured one from the Crystallography Open Database"}, "ground_state": {"method": "r²SCAN+rVV10", "program": "dft", "energy_above_hull_meV_per_atom": 289, "magnetic_order": "none"}, "notes_on_the_results": {"notes": ["By Löwdin's projections, N1's p orbital along the axis of Vzz holds 1.53 electrons, and the two across it 1.24 each on average; N2's p orbital along the axis of Vzz holds 1.53 electrons, and the two across it 1.24 each on average. These counts move charge from anions to cations, so they compare only between sites with like neighbours, and to about 0.03 electron. In our tests such counts followed large changes of a gradient, but not always those of about 10%.", "Where the asymmetry is near 1, Vzz's sign and axis say little.", "The remaining notes are on the crystal's structure and ground state.", "Its volume ends 7% smaller than in the measured structure from which it began. The calculation leaves out thermal and zero-point expansion.", "In our tests on crystals of molecules, so narrow a gap in r²SCAN+rVV10 was typically 40 to 50% narrower than HSE06's."]}, "run_times": {"this_property": ["r²SCAN+rVV10 single point with electric field gradients (80 atoms, 45 k-points): 2.2 min on 16 vCPUs (Intel Xeon).", "r²SCAN+rVV10 single point (80 atoms, 45 k-points): 3.3 min on 16 vCPUs (Intel Xeon).", "Together these used 89 vCPU-minutes."]}}